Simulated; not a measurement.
{"formula": "Sr2Al2O5", "space_group": "Ima2", "property": "band gap under pressure", "method": {"name": "r²SCAN, from cells of slightly less and more volume with the shape and atoms relaxed, at 0 K", "program": "dft", "known_error": "In our tests of r²SCAN on nine mostly stiff crystals without moments, the gap's dE/d ln V was on average 1.0 eV from the measured one and its dE/dP 7 meV per GPa, though a soft crystal's error per GPa can be many times that."}, "notes": ["The remaining notes are on the crystal's structure and ground state.", "The gap in r²SCAN is typically 20 to 30% too narrow, by our tests."], "caution": "Some of these results are doubtful; see the notes after them.", "structure": {"cell": {"a": 14.867, "b": 5.547, "c": 5.423}, "sites": [["Sr", "8c", 0.1116, 0.0122, 0], ["Al", "4a", 0, 0, 0.4963], ["Al", "4b", 0.25, 0.572, 0.0237], ["O", "4b", 0.25, 0.6739, 0.33], ["O", "8c", 0.0072, 0.7478, 0.2474], ["O", "8c", 0.1414, 0.0489, 0.4858]], "relaxed_in": "r²SCAN", "starting_structure": "a calculated one from the Alexandria database"}, "values": {"gap_slope_with_pressure_meV_per_GPa": null, "gap_slope_with_log_volume_eV": null, "least_direct_gap_slope_with_log_volume_eV": null, "hydrostatic_bulk_modulus_GPa": 139}, "ground_state": {"method": "r²SCAN", "program": "dft", "energy_above_hull_meV_per_atom": 52, "band_gap_eV": 3.57, "magnetic_order": "none"}, "notes_on_the_results": {"notes": ["With 2% less and more volume (steps of 0.02 in ln V), and the shape and atoms relaxed, the pressure changes by +2.89 and −2.68 GPa, which is a bulk modulus of 139 GPa. Each 1% of volume changes a by 0.45%, b by 0.29% and c by 0.26%.", "The r²SCAN gap changes by −3 meV when squeezed and by −15 meV when stretched. Those make no single slope. The squeezed side alone gives a dE/d ln V of 0.14 eV and the stretched side −0.74, and neither counts as a result.", "The least direct gap changes by −3 meV when squeezed and by −15 meV when stretched. Those make no single slope. The squeezed side alone gives a dE/d ln V of 0.14 eV and the stretched side −0.74, and neither counts as a result."]}, "run_times": {"this_property": ["r²SCAN relaxation in a fixed cell, 6 runs (18 atoms, 200 k-points): from 15 s (3 steps) to 22 s (4 steps) on 16 vCPUs (AMD EPYC), summing to 1.9 min.", "r²SCAN single point with band energies, 3 runs (18 atoms, bands at 45 k-points): from 22 s (36 k-points) to 25 s (48 k-points) on 4 vCPUs (AMD EPYC), summing to 70 s.", "Together these used 35 vCPU-minutes."]}}